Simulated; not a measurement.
{"formula": "LiAlSi2O6", "space_group": "C2/c", "property": "relaxed structure and ground state", "method": {"name": "LAK", "program": "VASP 6.6.1", "in_general": "The crystal is relaxed with density functional theory in VASP, a plane-wave PAW code, using LAK, a meta-GGA functional, with spin. DFT starts from a learned potential's guess (PET-MAD or PET-OMat) where that lies near the starting structure, and from the starting structure too where the guess goes far. A few collinear magnetic orders are tried wherever a moment survives, and the relaxation keeps the starting symmetry unless such an order lowers it. All this is at 0 K, for perfectly ordered crystals, without zero-point energy, spin–orbit coupling, a Hubbard U or long-range dispersion forces. VASP gives the energies, forces and stresses, and our own optimiser moves the atoms and the cell, with the stress corrected for the finite cutoff."}, "values": {"volume_Å3_per_atom": 9.8, "density_g_per_cm3": 3.15, "formation_energy_eV_per_atom": -3.019, "band_gap_eV": 6.67, "least_direct_gap_eV": 6.76, "magnetic_order": "none"}, "structure": {"cell": {"a": 9.505, "b": 8.413, "c": 5.229, "beta": 110.43}, "sites": [["Li", "4e", 0, 0.2291, 0.25], ["Al", "4e", 0, 0.594, 0.25], ["Si", "8f", 0.2057, 0.0932, 0.7407], ["O", "8f", 0.1101, 0.4178, 0.1414], ["O", "8f", 0.1343, 0.266, 0.6983], ["O", "8f", 0.1441, 0.0154, 0.4365]], "relaxed_in": "LAK", "starting_structure": "a measured one from the Crystallography Open Database", "before_relaxation": {"space_group": "C2/c", "cell": {"a": 9.462, "b": 8.392, "c": 5.221, "beta": 110.18}, "sites": [["Li", "4e", 0, 0.2253, 0.25], ["Al", "4e", 0, 0.5933, 0.25], ["Si", "8f", 0.2059, 0.0935, 0.7441], ["O", "8f", 0.1097, 0.4177, 0.1406], ["O", "8f", 0.1353, 0.2671, 0.6995], ["O", "8f", 0.1434, 0.0133, 0.4417]]}}, "measured": ["Measured at 293 K: a = 9.462 Å, b = 8.392 Å, c = 5.221 Å and β = 110.18° (Acta Crystallographica B, 1999; COD 2003129). The relaxed volume is 0.7% larger. In the measured cell, the relaxed fractional coordinates put every atom within 0.04 Å of its measured place."], "notes_on_the_results": {"notes": ["Relaxed LiAlSi₂O₆: space group C2/c, 20 atoms in the primitive cell, 9.80 Å³ per atom, 3.15 g/cm³", "Neighbours: Li has 6 O (2 at 2.09, 2 at 2.26 and 2 at 2.27 Å). Al has 6 O (2 at 1.82, 2 at 1.95 and 2 at 2.01 Å) [AlO₆ octahedron, uneven bonds, angles 79 to 100°]. Si has 4 O (1 at 1.59, 2 at 1.63 and 1 at 1.64 Å) [SiO₄ tetrahedron, angles 104 to 117°]. O1 has 1 Si at 1.64 Å, 2 Al at 1.95 and 2.01 Å and 1 Li at 2.09 Å. O2 has 1 Si at 1.59 Å, 1 Al at 1.82 Å (Si–O–Al 149°) and 1 Li at 2.27 Å. O3 has 2 Si at 1.63 Å (139° apart) and 1 Li at 2.26 Å. The shortest Li–Si distance is 2.87 Å, Li–Al 3.01 Å, Si–Si 3.05 Å, Al–Al 3.06 Å and Al–Si 3.12 Å.", "Formation energy: −3.019 eV per atom, from bcc Li (space group Im-3m), fcc Al (space group Fm-3m), Si (space group Fd-3m) and O₂ molecules.", "Magnetism: no moments survive from a start with parallel spins.", "Band gap (LAK): 6.67 eV, indirect, from the zone-boundary point k = (1, 0, 0) to Γ. The least direct gap is 6.76 eV, at Γ. Here k is in the reciprocal axes of the conventional cell."]}, "run_times": {"this_calculation": ["VASP, LAK single point (20 atoms, 30 k-points, spin-polarised, light settings): 4.6 min on 4 vCPUs (Intel Xeon).", "VASP, LAK single point (20 atoms, 120 k-points): 2.8 min on 16 vCPUs (AMD EPYC).", "The learned potential PET-OMat, finite-difference Hessian to precondition DFT's relaxation (20 atoms): 9 s on 4 vCPUs (AMD EPYC).", "VASP, LAK relaxation (20 atoms, 30 k-points, 5 steps): 4.1 min on 16 vCPUs (Intel Xeon).", "VASP, LAK single point with band energies (20 atoms, 48 k-points, bands at 115 k-points): 5.1 min on 16 vCPUs (Intel Xeon).", "Together these used 3.5 vCPU-hours."]}}